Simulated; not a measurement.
{"formula": "LaPS4", "space_group": "P2_1/m", "property": "dielectric response", "method": {"name": "r²SCAN perturbation theory for the field, and r²SCAN+rVV10 finite displacements for the vibrations, at 0 K", "program": "dft", "known_error": "In our tests against measurements, in r²SCAN, electronic permittivities of main-group and closed-shell compounds were typically 4% too high (65 crystals)."}, "notes": ["The indices and the reflectance, at normal incidence, hold well below the gap and above the vibrations, and the polarisability is by Clausius and Mossotti's relation. A single permittivity is a mean over directions, and the single index and the reflectance follow from the mean electronic permittivity. The principal indices are listed lowest first, and the birefringence is their spread.", "Tensors have x along a and y in the plane of a and b, and a Born tensor is that of the atom at its site's listed position, with a row for each direction of the field. An element's sites are numbered in the structure's order.", "The listed frequencies are harmonic, at Γ and transverse, with each degenerate set given once. Stability away from Γ wasn't calculated.", "The remaining notes are on the crystal's structure and ground state.", "The gap in r²SCAN+rVV10 is typically 20 to 30% too narrow, by our tests."], "caution": "Some of these results are doubtful; see the notes after them.", "structure": {"cell": {"a": 6.738, "b": 6.466, "c": 6.928, "beta": 94.48}, "sites": [["La", "2e", 0.2197, 0.25, 0.4258], ["P", "2e", 0.7098, 0.25, 0.2837], ["S", "2e", 0.4617, 0.25, 0.1063], ["S", "2e", 0.6485, 0.25, 0.5735], ["S", "4f", 0.1118, -0.0003, 0.7601]], "relaxed_in": "r²SCAN+rVV10", "starting_structure": "a calculated one from the Open Quantum Materials Database"}, "values": {"static_permittivity": null, "electronic_permittivity": 4.96, "ionic_permittivity": null, "refractive_index": 2.23, "principal_refractive_indices": [2.05, 2.276, 2.344], "birefringence": 0.294, "reflectance_below_the_gap": 0.145, "electronic_polarisability_Å3_per_formula_unit": 20.4, "static_permittivity_tensor": null, "electronic_permittivity_tensor": [[5.47, 0, 0.18], [0, 5.18, 0], [0.18, 0, 4.23]], "born_charges_e": [{"site": "La", "mean": 3.68, "tensor": [[4.74, 0, -0.1], [0, 3.77, 0], [-0.24, 0, 2.55]]}, {"site": "P", "mean": 2.56, "tensor": [[3.39, 0, 0.29], [0, 2.58, 0], [0.58, 0, 1.71]]}, {"site": "S1", "mean": -1.41, "tensor": [[-2.42, 0, 0.04], [0, -0.51, 0], [-0.23, 0, -1.29]]}, {"site": "S2", "mean": -1.68, "tensor": [[-2.02, 0, -0.01], [0, -1.76, 0], [0.08, 0, -1.25]]}, {"site": "S3", "mean": -1.58, "tensor": [[-1.84, 0.14, -0.11], [0.32, -2.04, 0.22], [-0.1, 0.11, -0.86]]}], "infrared_active_frequencies_cm-1": [22, 97, 144, 152, 164, 178, 195, 246, 267, 285, 305, 418, 533, 538, 603], "permittivity_that_each_adds": null, "other_optical_frequencies_cm-1": [69, 70, 82, 106, 132, 141, 153, 161, 194, 219, 250, 257, 277, 299, 417, 534, 541, 611], "highest_polar_longitudinal_frequency_cm-1": 632}, "ground_state": {"method": "r²SCAN+rVV10", "program": "dft", "energy_above_hull_meV_per_atom": 48, "magnetic_order": "none"}, "notes_on_the_results": {"notes": ["Light that passes straight through the layers has indices of 2.276 and 2.337, which differ by 0.061.", "The static permittivity is too unsure to count as a result. It rests on a polar vibration so soft, at 22 cm⁻¹, that a small error in the forces would change it by more than a fifth. As calculated, the static permittivity would be 62.7 along b, and from 5.24 to 10.7 in the plane of a and c, with a mean of 26.2. The polar vibrations' mean frequency, weighted by what each adds and taken over inverse squares, is only roughly 24 cm⁻¹.", "The lowest optical vibration's kinetic energy is 66% S and 29% La, and the highest one's 63% P and 37% S.", "The structure's symmetry forbids piezoelectricity.", "The remaining notes are on the crystal's structure and ground state.", "The crystal lies 48 meV per atom above another structure of this formula, one from the Materials Project in space group I4_1/acd."]}, "run_times": {"this_property": ["r²SCAN+rVV10 finite-difference Γ-point phonons with their ground state (12 atoms, 48 k-points): 1.9 min on 16 vCPUs (Intel Xeon).", "r²SCAN DFPT permittivity and Born charges with their ground state (12 atoms, 48 k-points, further k-points of its own for the field's response): 44 s on 16 vCPUs (Intel Xeon).", "Together these used 42 vCPU-minutes."]}}